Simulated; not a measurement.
{"formula": "RbKCu2F8", "space_group": "I-4", "property": "Bader charges", "method": {"name": "r²SCAN, with Bader's analysis of the density", "program": "our DFT code", "known_error": "In our tests on over 100 crystals, our DFT code's and VASP's mean charges of an element differed by 0.01 e in the median, and by about 0.3 e at most, in perchlorates, where our DFT code's match a calculation with all the electrons."}, "notes": ["A Bader charge is not an oxidation state: in a salt it's usually smaller, and in an alloy it also counts how the atoms share the space.", "Our own script averages the atoms' charges, and gives any maximum of the density on a bond between two like atoms of a non-metal or metalloid to those atoms.", "The remaining notes are on the crystal's structure and ground state.", "In our tests on oxides and fluorides of Cu or Ag that is beyond divalent, the gap in r²SCAN was typically 45 to 65% narrower than HSE06's, which may itself be too wide."], "values": {"mean_charges_e": {"Rb": 0.93, "K": 0.92, "Cu": 1.58, "F": -0.63}, "mean_basin_volumes_Å3": {"Rb": 25.6, "K": 19.3, "Cu": 9.4, "F": 14.3}}, "structure": {"cell": {"a": 5.909, "c": 10.211}, "sites": [["Rb", "2a", 0, 0, 0], ["K", "2c", 0, 0.5, 0.25], ["Cu", "2b", 0, 0, 0.5], ["Cu", "2d", 0, 0.5, 0.75], ["F", "8g", 0.0336, 0.2941, 0.4921], ["F", "8g", 0.0967, 0.7808, 0.7553]], "relaxed_in": "r²SCAN", "starting_structure": "a calculated one from the Alexandria database"}, "ground_state": {"method": "r²SCAN", "program": "our DFT code", "energy_above_hull_meV_per_atom": 64, "magnetic_order": "none"}, "run_times": {"this_property": ["Our DFT code, r²SCAN single point with Bader charges (12 atoms, 245 k-points): 22 s on 4 vCPUs (Intel Xeon)."]}}